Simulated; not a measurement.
{"formula": "In2TeSe2", "space_group": "I4_1md", "property": "Pockels effect", "method": {"name": "r²SCAN perturbation theory for χ⁽²⁾, the Raman tensors and the Born charges, and r²SCAN+rVV10 finite displacements for the vibrations at Γ, in a clamped cell at 0 K and at low optical frequency", "program": "The DFT code, with our own scripts for combining those by Veithen, Gonze and Ghosez's formula", "known_error": "In our tests on ten bulk crystals with gaps over 1.5 eV in r²SCAN, a main entry was typically 16% from the measured one and 0.6 to 1.3 times it, but three or four times off against films of AlN and GaN, and other entries were rougher."}, "notes": ["r is in Voigt's notation, with x, y and z along a, b and c. Symmetry gives the entries that aren't listed, and all change sign in the inverted crystal.", "Each largest value is over all polarisations of the light and directions of the field. The field's sense, which isn't given, is the one that makes r positive, and its parts' signs follow that.", "A field E changes the refractive index n by −n³rE/2.", "The values leave out spin–orbit coupling.", "The remaining notes are on the crystal's structure and ground state.", "The gap in r²SCAN+rVV10 is typically 20 to 30% too narrow, by our tests.", "With spin–orbit coupling a gap in r²SCAN+rVV10 is usually too narrow, so it needn't be nearer the real one than the gap without."], "structure": {"cell": {"a": 7.698, "c": 11.441}, "sites": [["In", "8b", 0, 0.2301, 0], ["Te", "4a", 0, 0, 0.5944], ["Se", "8b", 0, 0.2458, 0.2265]], "relaxed_in": "r²SCAN+rVV10", "starting_structure": "a calculated one, made by putting other elements into a structure from the Materials Project or the Crystallography Open Database and relaxing it with the learned potential PET-OMat"}, "values": {"largest_r_pm_per_V": 2.42, "largest_n3r_pm_per_V": 32.9, "largest_n3r_over_the_permittivity_along_the_field_pm_per_V": 4.36, "of_the_largest_r": {"light_polarised": "along c", "field": "along c", "electrons_part_pm_per_V": 1.95, "ions_part_pm_per_V": 0.47, "clamped_permittivity_along_the_field": 7.54, "vibrations_that_give_most": [{"frequency_cm-1": 87, "part_pm_per_V": 1.19, "kinetic_energy": "51% on In, 30% on Te and 19% on Se"}, {"frequency_cm-1": 147, "part_pm_per_V": -0.66, "kinetic_energy": "50% on Se, 38% on Te and 12% on In"}]}, "r_pm_per_V": {"r33": -2.42, "r51": -0.72, "r13": 0.39}, "electrons_parts_pm_per_V": {"r33": -1.95, "r51": 0.44, "r13": 0.41}, "ions_parts_pm_per_V": {"r33": -0.47, "r51": -1.16, "r13": -0.02}, "refractive_indices_for_light_polarised": {"across c": 2.467, "along c": 2.387}}, "ground_state": {"method": "r²SCAN+rVV10", "program": "dft", "energy_above_hull_meV_per_atom": 9, "magnetic_order": "none"}, "notes_on_the_results": {"notes": ["The electrons' response keeps r²SCAN's own gap, which is about 1.8 eV on its k-mesh, though a mesh can miss the band edges. The cell is clamped, as above its acoustic resonances, so the part that a piezoelectric strain adds is left out.", "The product n³r is largest for about the same light and field as r.", "The ratio of n³r to the clamped permittivity along the field is largest for about the same light and field as r."]}, "run_times": {"this_property": ["r²SCAN DFPT Raman tensors and χ⁽²⁾ with their ground state (10 atoms, 3×3×3 k-mesh, 5×5×5 k-mesh for the density and further k-points of its own for the field's response): 7.7 min on 16 vCPUs (AMD EPYC).", "r²SCAN+rVV10 finite-difference Γ-point phonons with their ground state (10 atoms, 75 k-points): 68 s on 16 vCPUs (AMD EPYC).", "r²SCAN DFPT permittivity and Born charges with their ground state (10 atoms, 75 k-points, 75-point k-mesh for the density and further k-points of its own for the field's response): 31 s on 16 vCPUs (AMD EPYC).", "Together these used 2.5 vCPU-hours."]}}